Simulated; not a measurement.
{"formula": "PtRuO4", "space_group": "Cmmm", "property": "orbital make-up of the electronic states", "method": {"name": "r²SCAN, with Löwdin's projections of the states", "program": "our DFT code", "known_error": "In our tests on 61 crystals, our DFT code and VASP agreed within 0.05 eV on a centre and 1 point on a share nine times in ten, but another choice of orbitals often changes a share by 10 to 60% of itself, and typically moves a centre by 0.1 eV, or by 0.3 for an early metal's d and 0.7 for a metal's p."}, "notes": ["Our DFT code projects the states on free atoms' orbitals, made orthogonal by Löwdin's method, and our own script averages over energy, so counts and shares are approximate.", "A shell's centre is the mean energy of the middle 80% of its filled states, over all its element's atoms, and its marks are the means around their 10% and 90% points. Its count includes its share of the bonds, so a formally empty shell has one too.", "What a shell has below the lowest energy that is counted, as in the 2s bands of N, O and F, is left out, so its count can be short.", "Energies are from the Fermi level, and states are counted down to −12 eV. A shell may have gaps between its marks, so its centre is a mean and needn't be a level. Weight in a distant band can pull a mark far out, and the centre too.", "Densities of states are of both spins, and are converged to about 5%, except beside narrow peaks and in dips. Those at the Fermi level are averaged over about 0.1 eV, so beside a steep edge they take in its tail.", "The rest of the states lies in shells that aren't named, such as most elements' outer s, or in no orbital, as between the atoms. Most metals' empty p shells aren't projected on, so their neighbours' counts and shares take in part of that weight.", "These states are calculated without spin–orbit coupling, which would split Pt 5d.", "The remaining notes are on the crystal's structure and ground state.", "The ground state's two gaps alone don't show whether spin–orbit coupling has inverted the bands.", "Without a U, r²SCAN can turn an insulating oxide or halide with moments into a metal.", "The magnetic orders were compared without spin–orbit coupling, which is strong on Ru, and can change which is lowest.", "r²SCAN can give a metal moments that are too large, or that the real one lacks, and can choose the wrong order."], "values": {"filled_shells": {"Pt 5d": {"electrons_per_atom": 7.6, "centre_eV": -4.78, "lower_mark_eV": -8.2, "upper_mark_eV": -1.6}, "Ru 4d": {"electrons_per_atom": 5.9, "centre_eV": -3.53, "lower_mark_eV": -7.8, "upper_mark_eV": -0.6}, "O 2p": {"electrons_per_atom": 4.8, "centre_eV": -5.03, "lower_mark_eV": -8.1, "upper_mark_eV": -1.6}}, "states_at_the_fermi_level_per_eV_per_atom": 0.056, "mean_states_per_eV_per_atom_in_ranges_from_the_fermi_level": {"−1.5 to 0 eV": 0.5, "−0.3 to 0 eV": 0.19, "0 to 0.3 eV": 0.13, "0 to 1.5 eV": 0.34}, "shares_at_the_fermi_level_percent": {"Ru 4d": 43, "O 2p": 40, "Pt 5d": 13, "the rest": 3}, "states_at_the_fermi_level_per_eV_per_atom_of_its_element": {"Pt 5d": 0.045, "Ru 4d": 0.15, "O 2p": 0.034}}, "structure": {"cell": {"a": 6.388, "b": 6.422, "c": 3.136}, "sites": [["Pt", "2a", 0, 0, 0], ["Ru", "2c", 0.5, 0, 0.5], ["O", "4g", 0.3114, 0, 0], ["O", "4j", 0, 0.1944, 0.5]], "relaxed_in": "r²SCAN", "starting_structure": "a calculated one from the Open Quantum Materials Database"}, "ground_state": {"method": "r²SCAN", "program": "our DFT code", "energy_above_hull_meV_per_atom": 7, "magnetic_order": "antiferromagnetic"}, "notes_on_the_results": {"notes": ["Within 1.5 eV of the Fermi level the density of states, per eV and atom and averaged over about 0.1 eV, is highest (0.75) at +1.05 eV. It stays above half of that from +0.88 to +1.23 eV. Within 1.5 eV of the Fermi level it is lowest (0.056) at the Fermi level.", "The remaining notes are on the crystal's structure and ground state.", "The crystal's relaxation began in space group P2/m with 6 atoms in the primitive cell, and ended within 0.03 Å of the higher symmetry of space group Cmmm.", "The crystal lies 7 meV per atom above another structure of this formula, one from Alexandria in space group I4_1md."]}, "run_times": {"this_property": ["Our DFT code, r²SCAN single point with density of states (12 atoms, 8×8×8 k-mesh, 15×15×15 k-mesh for the density of states, spin-polarised): 94 s on 16 vCPUs (Intel Xeon)."]}}